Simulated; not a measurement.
{"formula": "BaSnSb2", "space_group": "I4/mcm", "property": "surface energy and work function", "of": {"face": "(1 0 1)", "termination": "Sb, with BaSn at 0.38 Å beneath it as cut"}, "method": {"name": "r²SCAN+rVV10 on a slab", "program": "dft", "known_error": "In our r²SCAN tests, work functions were 0.2 eV too low on average and up to 0.7 (37 faces of 16 crystals), and five elements' mean surface energies within 21% of measurement; compounds' are untested."}, "notes": ["The surface stress is rough: in our test on one face of a metal, it went from 0.8 to 1.9 N/m with the mesh and the thickness.", "The cut breaks 8.4 Ba–Sb (3.62 Å), 4.2 Sn–Sb (2.88 Å) and 2.1 Ba–Ba (3.74 Å) bonds per nm², for the two new faces together.", "The slab is bare and stoichiometric. A learned potential (PET-OMat) chose its cut and starting positions, from which r²SCAN+rVV10 relaxed it. A reconstruction may have been missed, and no other thickness was tried.", "The values leave out spin–orbit coupling."], "values": {"surface_energy_J_per_m2": 0.62, "work_function_eV": 3.72, "tensile_surface_stress_averaged_over_directions_N_per_m": 0.4, "outer_atoms_move_out_from_slab_middle_A": {"Sb": 0.05}}, "structure": {"cell": {"a": 8.455, "c": 7.487}, "sites": [["Ba", "4a", 0, 0, 0.25], ["Sn", "4b", 0, 0.5, 0.25], ["Sb", "8h", 0.1828, 0.6828, 0]], "relaxed_in": "r²SCAN+rVV10", "starting_structure": "a calculated one from the Alexandria database", "slab": {"atoms": 24, "thickness_A": 16.8, "surface_cell": {"a": 7.05, "b": 7.05, "gamma": 106.4}}}, "ground_state": {"method": "r²SCAN+rVV10", "program": "dft", "energy_above_hull_meV_per_atom": 7, "magnetic_order": "none"}, "run_times": {"this_property": ["The learned potential PET-OMat, first guess at the structure, which DFT may not use (8 atoms): 6 s on 4 vCPUs (Intel Xeon).", "The learned potential PET-OMat, screening and relaxations of candidate slabs, 3 runs (at most 112 atoms): from 57 s (1 face) to 5.9 min (12 faces) on 16 vCPUs (AMD EPYC), summing to 8.2 min.", "r²SCAN+rVV10 relaxation in a fixed cell (24 atoms, 25 k-points, cell with vacuum, 4 steps): 58 s on 4 vCPUs (AMD EPYC).", "r²SCAN+rVV10 relaxation in a fixed cell (48 atoms, 20 k-points, cell with vacuum, 4 steps): 6 s on one H100 GPU.", "r²SCAN+rVV10 relaxation in a fixed cell (24 atoms, 36 k-points, cell with vacuum, 6 steps): 75 s on 16 vCPUs (AMD EPYC).", "r²SCAN+rVV10 single point, 3 runs: from 73 s (8 atoms, 768 k-points) to 2.7 min (24 atoms, 56 k-points, cell with vacuum) on 4 vCPUs (Intel Xeon), summing to 5.9 min.", "r²SCAN+rVV10 single point, 3 runs: from 34 s (16 atoms, 440 k-points) to 78 s (48 atoms, 40 k-points, cell with vacuum) on 16 vCPUs, summing to 3.0 min.", "Together these used 3.8 vCPU-hours and 6 s of an H100.", "These runs were for 3 cuts of its faces together."]}}